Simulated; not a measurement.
{"formula": "Sr3AlTi2O9", "space_group": "P-3m1", "property": "plasma frequency and Fermi velocity", "method": {"name": "r²SCAN", "program": "The DFT code and BoltzTraP2 26.3.1", "known_error": "In our tests on 28 metals, its plasma frequencies missed the measured ones by 13% in the median and were mostly too high, most of all in the magnets Fe and FeSn, at 1.7 and 2.6 times the measured."}, "notes": ["BoltzTraP2 interpolated the bands from 394 irreducible k-points. The sums over the Fermi surface are at 300 K, without spin–orbit coupling. The plasma frequency is Drude's, unscreened. All electrons are taken to have one mean free path λ, which isn't calculated. Correlations that make electrons heavier are left out.", "These are the figures of the magnetic order that is given, and can change much with that order.", "The remaining notes are on the crystal's structure and ground state.", "r²SCAN can give a metal moments that are too large, or that the real one lacks, and can choose the wrong order."], "caution": "The crystal's structure or ground state is in some doubt; see the notes after the results.", "values": {"plasma_frequency_eV": 1.83, "rms_fermi_velocity_1e5_m_per_s": 2.31, "resistivity_times_mean_free_path_1e-16_ohm_m2": 37.6, "lowest_plasma_frequency_eV": 1.8, "highest_plasma_frequency_eV": 1.84, "resistivity_times_mean_free_path_along_best_axis_1e-16_ohm_m2": 37.3, "resistivity_times_mean_free_path_along_worst_axis_1e-16_ohm_m2": 38.3, "spin_polarisation_of_current_percent": -91}, "structure": {"cell": {"a": 5.474, "c": 6.707}, "sites": [["Sr", "1a", 0, 0, 0], ["Sr", "2d", "1/3", "2/3", 0.3319], ["Al", "1b", 0, 0, 0.5], ["Ti", "2d", "1/3", "2/3", 0.8232], ["O", "3e", 0.5, 0, 0], ["O", "6i", 0.1644, 0.8356, 0.6635]], "relaxed_in": "r²SCAN", "starting_structure": "a calculated one from the Alexandria database"}, "ground_state": {"method": "r²SCAN", "program": "dft", "energy_above_hull_meV_per_atom": 25, "magnetic_order": "ferromagnetic", "kind_of_order_is_decided_in_this_method": false}, "notes_on_the_results": {"notes": ["The plasma frequency is 1.84 eV in the ab plane and 1.80 along c, with a root mean square of 1.83.", "The resistivity times λ is 37.3 × 10⁻¹⁶ Ω m² in the ab plane and 38.3 along c, with a harmonic mean of 37.6.", "The mean plasma frequency is 0.38 eV for the majority spin and 1.79 eV for the minority spin, which add in squares. In these sums the two spins have 0.06 and 0.21 states per eV and atom, with root-mean-square velocities of 1.00 and 2.57 × 10⁵ m/s. With one relaxation time, the current's spin polarisation is 91%, in favour of the minority spin.", "The remaining notes are on the crystal's structure and ground state.", "The magnetic order is undecided, since the lowest states are too close to rank with confidence.", "The ground state's Fermi level lies about 0.4 eV below a gap of about 2.7 eV, with 1 hole between them for every 15 atoms. The crystal's carriers and moments are those of holes in its anions' p bands. A functional without exact exchange spreads such holes too far, and so can a hybrid on the same symmetric structure. A real crystal would probably trap them, on single anions or in bonds between two, and not be a magnetic metal."]}, "run_times": {"this_property": ["r²SCAN single point with band energies, 5 runs (15 atoms, 486 k-points, spin-polarised): from 16 s (bands at 60 k-points) to 26 s (bands at 320 k-points) on 16 vCPUs (AMD EPYC), summing to 1.9 min.", "BoltzTraP2, band interpolation and Boltzmann transport, 3 runs (15 atoms): from 4 s (15 bands, 60 irreducible k-points) to 4 s (16 bands, 394 irreducible k-points) on 4 vCPUs (Intel Xeon), summing to 12 s.", "Together these used 32 vCPU-minutes."]}}